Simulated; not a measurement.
{"formula": "Cu7Zn2Ga2", "space_group": "Imm2", "property": "plasma frequency and Fermi velocity", "method": {"name": "r²SCAN", "program": "The DFT code and BoltzTraP2 26.3.1", "known_error": "In our tests on 28 metals, its plasma frequencies missed the measured ones by 13% in the median and were mostly too high, most of all in the magnets Fe and FeSn, at 1.7 and 2.6 times the measured."}, "notes": ["BoltzTraP2 interpolated the bands from 1737 irreducible k-points. The sums over the Fermi surface are at 300 K, without spin–orbit coupling. The plasma frequency is Drude's, unscreened. All electrons are taken to have one mean free path λ, which isn't calculated. Correlations that make electrons heavier are left out."], "structure": {"cell": {"a": 3.987, "b": 11.001, "c": 6.395}, "sites": [["Cu", "2a", 0, 0, 0], ["Cu", "4d", 0, 0.153, 0.2904], ["Cu", "4d", 0, 0.3506, 0.5104], ["Cu", "4d", 0, 0.3583, 0.0987], ["Zn", "2a", 0, 0, 0.5897], ["Zn", "2b", 0, 0.5, 0.7944], ["Ga", "4d", 0, 0.2031, 0.8102]], "relaxed_in": "r²SCAN", "starting_structure": "a calculated one from the Alexandria database"}, "values": {"plasma_frequency_eV": 6.87, "rms_fermi_velocity_1e5_m_per_s": 9.39, "resistivity_times_mean_free_path_1e-16_ohm_m2": 10.4, "lowest_plasma_frequency_eV": 5.71, "highest_plasma_frequency_eV": 7.83, "resistivity_times_mean_free_path_along_best_axis_1e-16_ohm_m2": 8.47, "resistivity_times_mean_free_path_along_worst_axis_1e-16_ohm_m2": 14.1}, "ground_state": {"method": "r²SCAN", "program": "dft", "energy_above_hull_meV_per_atom": 70, "magnetic_order": "none"}, "notes_on_the_results": {"notes": ["The plasma frequency is 7.83 eV along a, 6.92 along c and 5.71 along b, with a root mean square of 6.87. On their own k-mesh, these sums have 0.26 states per eV and atom at the Fermi level.", "The resistivity times λ is 8.47 × 10⁻¹⁶ Ω m² along a, 9.93 along c and 14.1 along b, with a harmonic mean of 10.4."]}, "run_times": {"this_property": ["r²SCAN single point with band energies, 8 runs (11 atoms, 324 k-points): from 26 s (bands at 98 k-points) to 2.0 min (bands at 869 k-points) on 16 vCPUs (Intel Xeon), summing to 8.3 min.", "BoltzTraP2, band interpolation and Boltzmann transport, 4 runs (11 atoms, 6 bands): from 11 s (98 irreducible k-points) to 32 s (1,737 irreducible k-points) on 4 vCPUs (AMD EPYC), summing to 70 s.", "Together these used 2.3 vCPU-hours."]}}